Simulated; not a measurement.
{"film": "amorphous Zr₂Al₂O₇", "guest": "Na", "charge": "+1", "method": "Plane-wave PAW DFT in our DFT code, at Γ, in fixed periodic cells with one added atom of the guest. Many starts were proposed by a learned potential, and r²SCAN found every structure here, with a cutoff of 330 eV, coarse grids and a held total spin. Energies are single points at those structures, with a free spin and the program's search for lower electronic states, in r²SCAN, r²SCAN+rVV10 and PBEsol at 570 eV, and in HSE06 and DD-PBE0 at 510 eV. (The cutoffs are smooth, and the program's warnings quote their upper ends, 10% higher.) Another method may prefer another site, spin or path than r²SCAN's. DD-PBE0 is PBE0 with 1/ε∞ of exact exchange, here 0.26. A full shell with a wide gap was tested for a magnetic state only in r²SCAN. There is no spin–orbit coupling, and no thermal or zero-point term. A cell's highest filled and lowest empty Kohn–Sham levels are given where they lie at the guest, shifted for its images, which can put them outside the gap.", "cells": "The film is modelled by 6 periodic cells, with no surface, which were chosen from 8 for a low energy and a wide gap. First the learned potential PET-MAD-S 1.6 quenched them from the melt at a median rate of about 60 K/ps, with springs to keep hot anions from pairing. r²SCAN, in an earlier build of our DFT code, then aged each by keeping whichever of over 100 local disturbances lowered it, and r²SCAN+rVV10 relaxed it to zero stress. This record uses 2 of them.", "check_against_measurements": "This film and charge haven't been checked. In the method's main check, which it missed, singly charged ions' barriers in SiO₂ and As₂Se₃ were about a quarter too low. Six looser comparisons were from 56% too low to 31% too high, and four disputed or doubtful measurements were missed by factors of 2 to 9.", "known_errors": "Cells' barriers scatter by a median 21% of their mean. A missed chain leaves a barrier too high, and a missed site too low. Searched twice as hard from another seed, 11 barriers under 2.8 eV moved by a mean of 7% (37% at worst). Higher ones are usually too high: 11 moved by a mean of 12% (39% at worst), mostly downwards. The RPA, at r²SCAN's structures, differed from 113 full shells' barriers by a mean of 4%, and VASP's r²SCAN from 14 barriers by 1%. In cells four times as large, 9 barriers at charge +1 moved by a mean of 1.4%, and 3 other saddles weren't found again. Real films have rarer and deeper traps, and other defects, than a few small cells do.", "film_alone": {"atoms_in_a_cell": {"Al": 20, "O": 70, "Zr": 20}, "density_g_per_cm3": 4.74, "r²SCAN_permittivity_at_Γ_as_a_median_of_three_cells": {"static": 15.85, "optical": 3.91}, "gap_at_Γ_eV": {"r²SCAN": 4.27, "r²SCAN+rVV10": 4.26, "PBEsol": 3.74, "HSE06": 5.4, "DD-PBE0": 6.26}}, "definitions": "A cell's barrier is the highest top on the lowest chain of hops found that takes the guest from its lowest site to a site at least 10 Å away, and counts from the lowest site. The search, in r²SCAN, pulled the guest from the low sites in many directions, ran elastic bands between some of them, converged the saddles that mattered, and relaxed to both sides of each. The other methods were run only at the first site and r²SCAN's one or two highest tops, so they can miss their own highest. It's that atom's own barrier, with no field and no other defect. The charge is the whole cell's, and the barrier has no correction for its images. The film's strain energy is that of its atoms as they stand, with the guest taken away, over the untouched film. Its lasting change compares the last site with the first, each emptied and relaxed. Two of the film's atoms count as bonded up to 0.33 Å over their covalent radii's sum, unless both are Si, Ge, B or P and they share two or more N, O or C neighbours. A bond is listed as broken or made only if their distance also changes by over 0.5 Å, and a metal's contacts with metals, Si or Ge aren't listed.", "this_charge's_mean_energy_over_the_stablest_at_mid-gap_eV": {"r²SCAN": 0.0, "HSE06": 0.0}, "mean_barrier_eV": {"r²SCAN": 2.31, "r²SCAN+rVV10": 2.32, "PBEsol": 2.18, "HSE06": 2.3, "DD-PBE0": 2.32}, "methods_spread_percent_of_r²SCAN's": 6, "methods_agree_on_the_cells'_order": true, "rates": {"about": "log₁₀ of the rate a second of such a move, from each method's mean barrier, with an assumed prefactor of 10¹³ a second, no field, and the film and the charge unchanged. An error of 0.2 eV is 1.5 powers of ten at 400 °C.", "100 °C": {"r²SCAN": -18.2, "r²SCAN+rVV10": -18.3, "PBEsol": -16.4, "HSE06": -18.1, "DD-PBE0": -18.3, "r²SCAN's_slowest_and_fastest_cells": [-20.5, -15.8]}, "400 °C": {"r²SCAN": -4.3, "r²SCAN+rVV10": -4.4, "PBEsol": -3.3, "HSE06": -4.2, "DD-PBE0": -4.4, "r²SCAN's_slowest_and_fastest_cells": [-5.6, -3.0]}}, "by_cell": {"cell 1": {"search": "4 paths that a learned potential proposed, 275 pulls and 20 bands met 87 sites and 29 converged saddles, in 7,166 force calls, of which the last 3,711 gained little or nothing.", "barrier_eV": {"r²SCAN": 2.13, "r²SCAN+rVV10": 2.13, "PBEsol": 1.91, "HSE06": 2.17, "DD-PBE0": 2.19, "RPA on r²SCAN's orbitals, at Γ only, with a screening cutoff of 400 eV": 2.24}, "r²SCAN": {"lowest_site": {"film's_bonds_changed": {"broken": {"Zr–O": 4}, "made": {"Al–O": 1, "Zr–O": 2}}, "neighbours_Å": "O 2.06, O 2.17, O 2.20, O 2.27, O 2.36, O 2.39, O 2.59, Al 2.64", "guest's_Bader_charge_e": 0.85, "cell's_moment_μB": 0, "film's_strain_energy_eV": 0.8, "atoms_within_3.6_Å_of_the_guest_xyz": "O 1.80 -0.80 -0.61; O -0.03 0.05 2.17; O 0.31 1.25 -1.79; O -1.35 1.80 0.26; O -0.42 -1.30 -1.92; O -2.01 -1.29 0.14; O 1.37 2.14 0.48; Al -2.60 0.44 0.05; Zr 2.40 1.27 -1.07; Al -0.89 0.29 -2.81; Zr -1.38 -1.62 2.10; O -2.49 0.26 1.93; Zr -1.10 1.96 2.29; Al 1.44 -0.52 2.86; O -2.66 0.43 -1.80; Zr -0.15 3.09 -1.07; Zr -1.23 -2.90 -1.04; Zr 1.55 -1.74 -2.44; O -0.56 -3.29 0.90; O 2.22 -1.84 2.08"}, "highest_top": {"distance_from_the_lowest_site_Å": 6.4, "film's_bonds_changed_since_then": {"broken": {"Al–O": 2, "Zr–O": 3}, "made": {"Al–O": 4, "Zr–O": 2}}, "neighbours_Å": "O 2.03, O 2.07, O 2.16, O 2.22, Al 2.40, O 2.50", "guest's_Bader_charge_e": 0.84, "cell's_moment_μB": 0, "highest_filled_level": {"over_the_film's_valence_edge_eV": 0.07, "share_on_the_guest": 0.01}, "film's_strain_energy_eV": 2.51, "atoms_within_3.6_Å_of_the_guest_xyz": "O 1.04 1.72 0.32; O -0.67 0.15 1.95; O 0.84 -1.71 -1.02; O -1.61 -0.55 -1.42; Al 0.02 -0.63 -2.32; O 1.54 0.37 -1.94; Al 0.58 1.69 1.98; Al 2.58 -1.00 -1.11; Zr -2.53 1.08 1.48; Al 0.24 -3.11 -0.14; Zr -1.13 -1.88 2.31; O -2.79 -0.99 1.39; O -2.23 2.39 0.01; O 1.87 0.73 2.60; O -1.48 -2.97 0.39; Zr 2.43 2.10 -0.98; O 0.63 -2.87 1.63; O 3.36 0.20 0.09; O -0.83 0.69 -3.40"}, "hops": [{"top_eV": 1.98, "neighbours_at_the_top_Å": "O 2.16, O 2.17, O 2.18, O 2.22, O 2.26, O 2.79, O 2.87", "next_site_eV": 1.28, "neighbours_there_Å": "O 2.11, O 2.21, O 2.35, O 2.36, O 2.36, O 2.66, O 2.69, O 2.85", "guest_moves_Å": 1.8, "film's_largest_move_Å": 2.3}, {"top_eV": 1.46, "neighbours_at_the_top_Å": "O 2.04, O 2.05, O 2.14, O 2.19", "next_site_eV": 1.27, "neighbours_there_Å": "O 2.12, O 2.25, O 2.26, O 2.42, O 2.60, O 2.71, O 2.74, O 2.79", "guest_moves_Å": 2.4, "film's_largest_move_Å": 0.3}, {"top_eV": 1.82, "neighbours_at_the_top_Å": "O 2.14, O 2.24, O 2.33, O 2.34, O 2.49, O 2.65, Al 2.67, O 2.69, O 2.73", "next_site_eV": 0.38, "neighbours_there_Å": "O 2.12, O 2.28, O 2.30, O 2.33, O 2.50, Al 2.58, O 2.60, O 2.63, O 2.73", "guest_moves_Å": 0.5, "film's_largest_move_Å": 2.2, "lesser_sites_passed": 1}, {"top_eV": 2.13, "neighbours_at_the_top_Å": "O 2.03, O 2.07, O 2.16, O 2.22, Al 2.40, O 2.50", "next_site_eV": 0.63, "neighbours_there_Å": "O 2.08, O 2.15, O 2.16, O 2.17, O 2.25, O 2.33", "guest_moves_Å": 4.8, "film's_largest_move_Å": 0.4, "lesser_sites_passed": 2}, {"top_eV": 2.01, "neighbours_at_the_top_Å": "O 2.03, O 2.09, O 2.12, O 2.33, O 2.82, O 2.89", "next_site_eV": 1.71, "neighbours_there_Å": "O 2.10, O 2.14, O 2.14, O 2.16, O 2.22, O 2.26, Al 2.50, Zr 2.62", "guest_moves_Å": 2.6, "film's_largest_move_Å": 0.3}, {"top_eV": 1.96, "neighbours_at_the_top_Å": "O 2.04, O 2.07, O 2.13, O 2.49, O 2.61, Zr 2.63, O 2.70, Zr 2.70, O 2.85", "next_site_eV": 1.34, "neighbours_there_Å": "O 2.09, O 2.11, O 2.17, O 2.42, O 2.42, O 2.51, Zr 2.61, O 2.84", "guest_moves_Å": 1.9, "film's_largest_move_Å": 0.5}], "film's_bonds_changed_at_the_end": "none", "lasting_change_in_the_film_eV": 0.0}}, "cell 2": {"search": "182 pulls and 12 bands met 78 sites and 19 converged saddles, in 6,273 force calls, of which the last 3,639 gained little or nothing.", "barrier_eV": {"r²SCAN": 2.48, "r²SCAN+rVV10": 2.52, "PBEsol": 2.44, "HSE06": 2.43, "DD-PBE0": 2.45}, "r²SCAN": {"lowest_site": {"film's_bonds_changed": {"broken": {"Zr–O": 3}, "made": {"Al–O": 1, "Zr–O": 3}}, "neighbours_Å": "O 2.17, O 2.19, O 2.25, O 2.29, O 2.83", "guest's_Bader_charge_e": 0.87, "cell's_moment_μB": 0, "film's_strain_energy_eV": 1.13, "atoms_within_3.6_Å_of_the_guest_xyz": "O 1.20 -1.81 -0.04; O -1.11 1.37 1.29; O 0.31 1.95 -1.09; O -2.01 -1.04 -0.36; O -0.51 -1.16 2.53; Al -0.43 2.80 0.51; O -0.44 0.42 -2.97; O 2.23 -0.30 2.07; O 2.87 1.29 0.01; Al 2.74 -1.38 0.83; Zr 1.04 -2.16 -2.11; Zr -2.11 0.20 2.43; O 2.13 -0.45 -2.38; O 1.35 2.94 0.93; Al -3.37 0.06 -0.51; Al 2.01 2.73 -0.79; Al 1.25 1.03 -3.11"}, "highest_top": {"distance_from_the_lowest_site_Å": 3.6, "film's_bonds_changed_since_then": {"broken": {"Al–O": 1}, "made": {"Al–O": 2, "Zr–O": 1}}, "neighbours_Å": "O 2.05, O 2.13, O 2.15, O 2.38, O 2.41, Zr 2.68, O 2.87", "guest's_Bader_charge_e": 0.84, "cell's_moment_μB": 0, "film's_strain_energy_eV": 1.64, "atoms_within_3.6_Å_of_the_guest_xyz": "O -0.84 0.46 -1.81; O 0.37 0.60 2.01; O 1.78 -0.58 -1.05; O 0.01 -2.38 0.17; O -2.13 0.98 0.54; Al -0.93 1.81 1.61; Zr 0.33 -1.45 2.23; Al 1.11 -2.23 -1.20; O -0.27 2.84 0.33; Zr 1.19 0.96 -2.58; O -1.80 -1.10 2.17; O 2.08 1.96 -1.03; Zr -1.69 2.25 -1.19; Al -3.06 -0.63 0.98; O 2.36 -2.16 1.27; Zr -1.60 -1.11 -2.98; O 0.15 -2.36 -2.67"}, "hops": [{"top_eV": 2.48, "neighbours_at_the_top_Å": "O 2.05, O 2.13, O 2.15, O 2.38, O 2.41, Zr 2.68, O 2.87", "next_site_eV": 1.61, "neighbours_there_Å": "O 2.11, O 2.19, O 2.25, Al 2.40, O 2.40, O 2.43, O 2.68", "guest_moves_Å": 5.3, "film's_largest_move_Å": 1.4, "lesser_sites_passed": 3}, {"top_eV": 1.85, "neighbours_at_the_top_Å": "O 2.03, O 2.11, O 2.17, O 2.28, Al 2.39, O 2.59", "next_site_eV": 1.01, "neighbours_there_Å": "O 2.12, O 2.17, O 2.20, O 2.20, O 2.24, O 2.53", "guest_moves_Å": 3.4, "film's_largest_move_Å": 0.3, "lesser_sites_passed": 1}, {"top_eV": 2.25, "neighbours_at_the_top_Å": "O 2.01, O 2.01, O 2.16, O 2.31, O 2.85", "next_site_eV": 0.9, "neighbours_there_Å": "O 2.19, O 2.20, O 2.30, O 2.34, O 2.37, O 2.83, O 2.89", "guest_moves_Å": 3.7, "film's_largest_move_Å": 0.5, "lesser_sites_passed": 1}, {"top_eV": 2.47, "neighbours_at_the_top_Å": "O 2.06, O 2.12, O 2.34, O 2.42, O 2.49, Al 2.50, O 2.60", "next_site_eV": 1.13, "neighbours_there_Å": "O 2.08, O 2.10, O 2.10, O 2.15, O 2.45, O 2.62, O 2.90", "guest_moves_Å": 3.8, "film's_largest_move_Å": 0.2}], "film's_bonds_changed_at_the_end": {"broken": {"Al–O": 1, "Zr–O": 2}, "made": {"Al–O": 1, "Zr–O": 2}}, "lasting_change_in_the_film_eV": -0.4}}}, "run_times": ["further relaxations at one charge, in r²SCAN at the searches' cutoff, in our DFT code, 2 runs (111 atoms): 1,240 to 1,269 s each on 8 vCPUs (AMD EPYC).", "a stretch of the search for hops, in r²SCAN at the searches' cutoff, in our DFT code, 3 runs (111 atoms): 2,922 to 7,213 s each on 8 vCPUs (AMD EPYC).", "searches for saddles and their ends with a learned potential, and not DFT, 2 runs (111 atoms): 421 to 520 s each on one shared H100.", "saddles from proposed paths, in r²SCAN at the searches' cutoff, in our DFT code (111 atoms): 1,146 s on 8 vCPUs (AMD EPYC).", "a stretch of the search for hops, in r²SCAN at the searches' cutoff, in our DFT code, 2 runs (111 atoms): 4,256 to 7,838 s each on 16 vCPUs (Intel Xeon).", "bands that could complete a lower chain, in r²SCAN at the searches' cutoff, in our DFT code (111 atoms): 36 s on one H100.", "single points in r²SCAN, with the search for lower states, in our DFT code, 8 runs (110 to 111 atoms): 106 to 673 s each on 8 vCPUs (AMD EPYC, Intel Xeon).", "single points in r²SCAN, then r²SCAN+rVV10, then PBEsol, with the search for lower states, in our DFT code, 6 runs (111 atoms): 97 to 319 s each on 8 vCPUs (AMD EPYC, Intel Xeon).", "single points in HSE06, then DD-PBE0, with the search for lower states, in our DFT code, 5 runs (111 atoms): 132 to 463 s each on 16 vCPUs (AMD EPYC, AMD EPYC 9755, Intel Xeon).", "relaxations of the film with the guest taken out, in r²SCAN at the searches' cutoff, in our DFT code, 2 runs (110 atoms): 180 to 351 s each on 4 vCPUs (AMD EPYC, Intel Xeon).", "single point with r²SCAN, then the RPA, in our DFT code, 3 runs (111 atoms): 32 to 33 s each on one H100.", "single points in HSE06, then DD-PBE0, with the search for lower states, in our DFT code (111 atoms): 14 s on one H200."]}